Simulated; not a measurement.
{"series": "The residual resistivity of Mo (bcc) with Cu on sites of Mo", "what_changes": "their number", "about": "These values are gathered from the members' own records, and the series may have further members that aren't given here. A pair of members is compared in the methods that have both. The methods disagree on it if two put it in opposite orders, each by more than any stated margin, and it's otherwise too close to tell if one is within that margin. Signs are counted likewise. A percentage is null where the mean size is within the margin. Agreement between methods doesn't show that they're right.", "quantities": [{"quantity": "the residual resistivity, in µΩ·cm", "methods_and_checks": ["The Kubo–Greenwood formula on plane-wave DFT in VASP, with our own extrapolation from an added scattering rate η to none, in three random supercells of about 200 sites, with their atoms at rest after relaxations by a learned potential and then PBEsol. The cells' scatter leaves a value unsure by several per cent or more, in all the methods alike, so close members' order is unsure. We didn't calculate whether a crystal would hold so much disorder. We compared about 680 of our results with about 3 defects for each 100 sites, in PBEsol, with the dilute limit by another method and program, which they needn't match exactly. In hosts with ample carriers, about 530 defects with no spin gave a median of 0.99 times that limit, with four fifths between 0.78 and 1.22 times, and all between 0.3 and 2.5. Another 70 weak scatterers, whose limit is under 5 µΩ·cm, gave 0.8 to 2.3 times, and 34 that were run with spin 0.2 to 1.9. In semimetals and other hosts with few carriers, 46 gave 0.1 to 3.3 times. That leaves out the cases that we call unresolved and ten whose guests lay in another place, and no larger amount was compared. The functionals share these errors, so their spread is no bound on them. This method narrowly passed its lab check on crystals. r²SCAN (or PBEsol, for three with moments) was off by a factor of 1.32 on average, where our limit for passing is 1.35, against the measured residual resistivities of 21 crystals with 2 to 26% of vacancies or solutes. It gave 0.6 to 1.3 times the measured value, but 3.5 times for one nitride whose perfect crystal is unstable. It put in the right order all ten pairs that differ only in amount, and whose measured values differ by over 20%. None had interstitials or exchanged atoms, and none was of NiAl, TiN, Ru, Mo, Rh or Ir."], "members": [{"member": "3.0 for each 100 of all its sites", "r²SCAN": 19.3, "PBEsol": 19.7, "LDA": 19.7}, {"member": "6.0 for each 100 of all its sites", "r²SCAN": 32.4, "PBEsol": 33.3, "LDA": 33.1}, {"member": "12.0 for each 100 of all its sites", "r²SCAN": 56.0, "PBEsol": 56.1, "LDA": 55.8}], "agreement": {"margin": 2.0, "all methods": {"on_each_member's_sign": {"agree": 3, "disagree": 0}, "on_each_pair's_order": {"agree": 3, "disagree": 0}}, "PBEsol against r²SCAN": {"on_each_member's_sign": {"agree": 3, "disagree": 0}, "on_each_pair's_order": {"agree": 3, "disagree": 0}, "mean_difference": 0.467, "mean_absolute_difference_as_percent_of_the_mean_size": 1.3, "mean_absolute_difference_in_changes_between_members_as_percent_of_their_mean_size": 2.2}, "LDA against r²SCAN": {"on_each_member's_sign": {"agree": 3, "disagree": 0}, "on_each_pair's_order": {"agree": 3, "disagree": 0}, "mean_difference": 0.3, "mean_absolute_difference_as_percent_of_the_mean_size": 1.2, "mean_absolute_difference_in_changes_between_members_as_percent_of_their_mean_size": 2.5}}}]}